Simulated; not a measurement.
{"formula": "AgHg6F12", "space_group": "R-3", "property": "plasma frequency and Fermi velocity", "method": {"name": "r²SCAN", "program": "The DFT code and BoltzTraP2 26.3.1", "known_error": "In our tests on 28 metals, its plasma frequencies missed the measured ones by 13% in the median and were mostly too high, most of all in the magnets Fe and FeSn, at 1.7 and 2.6 times the measured."}, "notes": ["BoltzTraP2 interpolated the bands from 386 irreducible k-points. The sums over the Fermi surface are at 300 K, without spin–orbit coupling. The plasma frequency is Drude's, unscreened. All electrons are taken to have one mean free path λ, which isn't calculated. Correlations that make electrons heavier are left out."], "structure": {"cell": {"a": 10.554, "c": 9.379}, "sites": [["Ag", "3a", 0, 0, 0], ["Hg", "18f", 0.0504, 0.2574, 0.653], ["F", "18f", 0.0391, 0.2169, 0.3949], ["F", "18f", 0.0405, 0.225, 0.8948]], "relaxed_in": "r²SCAN", "starting_structure": "a calculated one from the Alexandria database"}, "values": {"plasma_frequency_eV": 2.39, "rms_fermi_velocity_1e5_m_per_s": 6.76, "resistivity_times_mean_free_path_1e-16_ohm_m2": 59.6, "lowest_plasma_frequency_eV": 2.36, "highest_plasma_frequency_eV": 2.41, "resistivity_times_mean_free_path_along_best_axis_1e-16_ohm_m2": 59.4, "resistivity_times_mean_free_path_along_worst_axis_1e-16_ohm_m2": 60.0}, "ground_state": {"method": "r²SCAN", "program": "dft", "energy_above_hull_meV_per_atom": 49, "magnetic_order": "none"}, "notes_on_the_results": {"notes": ["The plasma frequency is 2.41 eV in the ab plane and 2.36 along c, with a root mean square of 2.39. On their own k-mesh, these sums have 0.076 states per eV and atom at the Fermi level.", "The resistivity times λ is 59.4 × 10⁻¹⁶ Ω m² in the ab plane and 60.0 along c, with a harmonic mean of 59.6."]}, "run_times": {"this_property": ["r²SCAN single point with band energies, 5 runs (19 atoms, 160 k-points): from 15 s (bands at 50 k-points) to 44 s (bands at 386 k-points) on 16 vCPUs (Intel Xeon), summing to 2.8 min.", "BoltzTraP2, band interpolation and Boltzmann transport, 3 runs (19 atoms): from 2 s (1 band, 50 irreducible k-points) to 2 s (2 bands, 386 irreducible k-points) on 4 vCPUs (AMD EPYC), summing to 6 s.", "Together these used 45 vCPU-minutes."]}}